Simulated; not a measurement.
{"series": "A free film of a compound in the phase rutile (P4₂/mnm) with (110) faces, 6 layers of cations thick, in a 2×1 cell, at its crystal's own lattice, bare, doped with 1 × (2 N for O and 1 O vacancy) in the cell", "what_changes": "the compound", "about": "These values are gathered from the members' own records, and the series may have further members that aren't given here. A pair of members is compared in the methods that have both. The methods disagree on it if two put it in opposite orders, each by more than any stated margin, and it's otherwise too close to tell if one is within that margin. Signs are counted likewise. A percentage is null where the mean size is within the margin. Agreement between methods doesn't show that they're right.", "quantities": [{"quantity": "the segregation energy from the middle to the top layer, in eV for each atom of the first-named dopant", "methods_and_checks": ["Single points, in VASP unless another code is named, on r²SCAN+rVV10 structures that the learned potential PET-MAD searched, at 0 K with static nuclei. One-shot HSE06 is HSE06's energy and levels on r²SCAN+rVV10's orbitals, without self-consistency. Each member is in the lowest form that was found to keep its phase and its dopants' depth, and their sites in those needn't be alike. r²SCAN+rVV10's segregation energies, against 4 estimated from annealed surfaces (Y in ZrO2 and Al2O3, Ca in MgO and Mg in Al2O3): 143% off on average (our mark is 50%), and 3 are too large in size; 4 of 4 have the right sign. This missed our marks. Their trends across dopants, and the solution energies, are unchecked. A search with twice the effort, from another seed, found a lower form, by over 0.05 eV a cell, in 3 of 35 of the dopants' depths that keep their phase. The largest gain was 1.05 eV a cell, or 70% of their mean solution energy."], "members": [{"member": "TiO2", "r²SCAN+rVV10": -0.483, "r²SCAN": -0.436, "PBEsol": -0.389, "LDA": -0.443, "one-shot HSE06": -0.393}, {"member": "SnO2", "r²SCAN+rVV10": -1.272, "r²SCAN": -1.226, "PBEsol": -1.083, "LDA": -1.15, "one-shot HSE06": -1.169}, {"member": "GeO2", "r²SCAN+rVV10": -0.987, "r²SCAN": -0.928, "PBEsol": -0.806, "LDA": -0.895, "one-shot HSE06": -0.837}], "agreement": {"margin": 0.03, "all methods": {"on_each_member's_sign": {"agree": 3, "disagree": 0}, "on_each_pair's_order": {"agree": 3, "disagree": 0}}, "r²SCAN against r²SCAN+rVV10": {"on_each_member's_sign": {"agree": 3, "disagree": 0}, "on_each_pair's_order": {"agree": 3, "disagree": 0}, "mean_difference": 0.0507, "mean_absolute_difference_as_percent_of_the_mean_size": 5.5, "mean_absolute_difference_in_changes_between_members_as_percent_of_their_mean_size": 1.6}, "PBEsol against r²SCAN+rVV10": {"on_each_member's_sign": {"agree": 3, "disagree": 0}, "on_each_pair's_order": {"agree": 3, "disagree": 0}, "mean_difference": 0.155, "mean_absolute_difference_as_percent_of_the_mean_size": 16.9, "mean_absolute_difference_in_changes_between_members_as_percent_of_their_mean_size": 12.0}, "LDA against r²SCAN+rVV10": {"on_each_member's_sign": {"agree": 3, "disagree": 0}, "on_each_pair's_order": {"agree": 3, "disagree": 0}, "mean_difference": 0.0847, "mean_absolute_difference_as_percent_of_the_mean_size": 9.3, "mean_absolute_difference_in_changes_between_members_as_percent_of_their_mean_size": 10.4}, "one-shot HSE06 against r²SCAN+rVV10": {"on_each_member's_sign": {"agree": 3, "disagree": 0}, "on_each_pair's_order": {"agree": 3, "disagree": 0}, "mean_difference": 0.114, "mean_absolute_difference_as_percent_of_the_mean_size": 12.5, "mean_absolute_difference_in_changes_between_members_as_percent_of_their_mean_size": 7.6}}}, {"quantity": "the segregation energy from the middle to the second layer, in eV for each atom of the first-named dopant", "methods_and_checks": ["Single points, in VASP unless another code is named, on r²SCAN+rVV10 structures that the learned potential PET-MAD searched, at 0 K with static nuclei. One-shot HSE06 is HSE06's energy and levels on r²SCAN+rVV10's orbitals, without self-consistency. Each member is in the lowest form that was found to keep its phase and its dopants' depth, and their sites in those needn't be alike. r²SCAN+rVV10's segregation energies, against 4 estimated from annealed surfaces (Y in ZrO2 and Al2O3, Ca in MgO and Mg in Al2O3): 143% off on average (our mark is 50%), and 3 are too large in size; 4 of 4 have the right sign. This missed our marks. Their trends across dopants, and the solution energies, are unchecked. A search with twice the effort, from another seed, found a lower form, by over 0.05 eV a cell, in 3 of 35 of the dopants' depths that keep their phase. The largest gain was 1.05 eV a cell, or 70% of their mean solution energy."], "members": [{"member": "TiO2", "r²SCAN+rVV10": -0.003, "r²SCAN": -0.016, "PBEsol": 0.001, "LDA": 0.043, "one-shot HSE06": -0.02}, {"member": "SnO2", "r²SCAN+rVV10": -0.157, "r²SCAN": -0.134, "PBEsol": -0.152, "LDA": -0.131, "one-shot HSE06": -0.077}, {"member": "GeO2", "r²SCAN+rVV10": -0.239, "r²SCAN": -0.257, "PBEsol": -0.228, "LDA": -0.162, "one-shot HSE06": -0.26}], "agreement": {"margin": 0.03, "all methods": {"on_each_member's_sign": {"agree": 2, "disagree": 0, "too_close_to_tell": 1}, "on_each_pair's_order": {"agree": 3, "disagree": 0}}, "r²SCAN against r²SCAN+rVV10": {"on_each_member's_sign": {"agree": 2, "disagree": 0, "too_close_to_tell": 1}, "on_each_pair's_order": {"agree": 3, "disagree": 0}, "mean_difference": -0.00267, "mean_absolute_difference_as_percent_of_the_mean_size": 13.5, "mean_absolute_difference_in_changes_between_members_as_percent_of_their_mean_size": 17.4}, "PBEsol against r²SCAN+rVV10": {"on_each_member's_sign": {"agree": 2, "disagree": 0, "too_close_to_tell": 1}, "on_each_pair's_order": {"agree": 3, "disagree": 0}, "mean_difference": 0.00667, "mean_absolute_difference_as_percent_of_the_mean_size": 5.0, "mean_absolute_difference_in_changes_between_members_as_percent_of_their_mean_size": 3.0}, "LDA against r²SCAN+rVV10": {"on_each_member's_sign": {"agree": 2, "disagree": 0, "too_close_to_tell": 1}, "on_each_pair's_order": {"agree": 3, "disagree": 0}, "mean_difference": 0.0497, "mean_absolute_difference_as_percent_of_the_mean_size": 37.3, "mean_absolute_difference_in_changes_between_members_as_percent_of_their_mean_size": 21.6}, "one-shot HSE06 against r²SCAN+rVV10": {"on_each_member's_sign": {"agree": 2, "disagree": 0, "too_close_to_tell": 1}, "on_each_pair's_order": {"agree": 3, "disagree": 0}, "mean_difference": 0.014, "mean_absolute_difference_as_percent_of_the_mean_size": 29.6, "mean_absolute_difference_in_changes_between_members_as_percent_of_their_mean_size": 42.8}}}, {"quantity": "the segregation energy from the second to the top layer, in eV for each atom of the first-named dopant", "methods_and_checks": ["Single points, in VASP unless another code is named, on r²SCAN+rVV10 structures that the learned potential PET-MAD searched, at 0 K with static nuclei. One-shot HSE06 is HSE06's energy and levels on r²SCAN+rVV10's orbitals, without self-consistency. Each member is in the lowest form that was found to keep its phase and its dopants' depth, and their sites in those needn't be alike. r²SCAN+rVV10's segregation energies, against 4 estimated from annealed surfaces (Y in ZrO2 and Al2O3, Ca in MgO and Mg in Al2O3): 143% off on average (our mark is 50%), and 3 are too large in size; 4 of 4 have the right sign. This missed our marks. Their trends across dopants, and the solution energies, are unchecked. A search with twice the effort, from another seed, found a lower form, by over 0.05 eV a cell, in 3 of 35 of the dopants' depths that keep their phase. The largest gain was 1.05 eV a cell, or 70% of their mean solution energy."], "members": [{"member": "TiO2", "r²SCAN+rVV10": -0.48, "r²SCAN": -0.42, "PBEsol": -0.39, "LDA": -0.486, "one-shot HSE06": -0.373}, {"member": "SnO2", "r²SCAN+rVV10": -1.116, "r²SCAN": -1.092, "PBEsol": -0.931, "LDA": -1.019, "one-shot HSE06": -1.092}, {"member": "GeO2", "r²SCAN+rVV10": -0.749, "r²SCAN": -0.671, "PBEsol": -0.577, "LDA": -0.733, "one-shot HSE06": -0.578}], "agreement": {"margin": 0.03, "all methods": {"on_each_member's_sign": {"agree": 3, "disagree": 0}, "on_each_pair's_order": {"agree": 3, "disagree": 0}}, "r²SCAN against r²SCAN+rVV10": {"on_each_member's_sign": {"agree": 3, "disagree": 0}, "on_each_pair's_order": {"agree": 3, "disagree": 0}, "mean_difference": 0.054, "mean_absolute_difference_as_percent_of_the_mean_size": 6.9, "mean_absolute_difference_in_changes_between_members_as_percent_of_their_mean_size": 8.5}, "PBEsol against r²SCAN+rVV10": {"on_each_member's_sign": {"agree": 3, "disagree": 0}, "on_each_pair's_order": {"agree": 3, "disagree": 0}, "mean_difference": 0.149, "mean_absolute_difference_as_percent_of_the_mean_size": 19.1, "mean_absolute_difference_in_changes_between_members_as_percent_of_their_mean_size": 14.9}, "LDA against r²SCAN+rVV10": {"on_each_member's_sign": {"agree": 3, "disagree": 0}, "on_each_pair's_order": {"agree": 3, "disagree": 0}, "mean_difference": 0.0357, "mean_absolute_difference_as_percent_of_the_mean_size": 5.1, "mean_absolute_difference_in_changes_between_members_as_percent_of_their_mean_size": 16.2}, "one-shot HSE06 against r²SCAN+rVV10": {"on_each_member's_sign": {"agree": 3, "disagree": 0}, "on_each_pair's_order": {"agree": 3, "disagree": 0}, "mean_difference": 0.101, "mean_absolute_difference_as_percent_of_the_mean_size": 12.9, "mean_absolute_difference_in_changes_between_members_as_percent_of_their_mean_size": 23.1}}}, {"quantity": "the solution energy in the middle, against free NH3 and H2O at 0 K, in eV for each atom of the first-named dopant", "methods_and_checks": ["Single points, in VASP unless another code is named, on r²SCAN+rVV10 structures that the learned potential PET-MAD searched, at 0 K with static nuclei. One-shot HSE06 is HSE06's energy and levels on r²SCAN+rVV10's orbitals, without self-consistency. Each member is in the lowest form that was found to keep its phase and its dopants' depth, and their sites in those needn't be alike. r²SCAN+rVV10's segregation energies, against 4 estimated from annealed surfaces (Y in ZrO2 and Al2O3, Ca in MgO and Mg in Al2O3): 143% off on average (our mark is 50%), and 3 are too large in size; 4 of 4 have the right sign. This missed our marks. Their trends across dopants, and the solution energies, are unchecked. A search with twice the effort, from another seed, found a lower form, by over 0.05 eV a cell, in 3 of 35 of the dopants' depths that keep their phase. The largest gain was 1.05 eV a cell, or 70% of their mean solution energy."], "members": [{"member": "TiO2", "r²SCAN+rVV10": 2.984, "r²SCAN": 2.909, "PBEsol": 2.626, "LDA": 2.82, "one-shot HSE06": 2.672}, {"member": "SnO2", "r²SCAN+rVV10": 3.092, "r²SCAN": 3.006, "PBEsol": 2.62, "LDA": 2.853, "one-shot HSE06": 2.741}, {"member": "GeO2", "r²SCAN+rVV10": 2.672, "r²SCAN": 2.562, "PBEsol": 2.237, "LDA": 2.524, "one-shot HSE06": 2.288}], "agreement": {"margin": 0.03, "all methods": {"on_each_member's_sign": {"agree": 3, "disagree": 0}, "on_each_pair's_order": {"agree": 2, "disagree": 0, "too_close_to_tell": 1}}, "r²SCAN against r²SCAN+rVV10": {"on_each_member's_sign": {"agree": 3, "disagree": 0}, "on_each_pair's_order": {"agree": 3, "disagree": 0}, "mean_difference": -0.0903, "mean_absolute_difference_as_percent_of_the_mean_size": 3.1, "mean_absolute_difference_in_changes_between_members_as_percent_of_their_mean_size": 8.3}, "PBEsol against r²SCAN+rVV10": {"on_each_member's_sign": {"agree": 3, "disagree": 0}, "on_each_pair's_order": {"agree": 2, "disagree": 0, "too_close_to_tell": 1}, "mean_difference": -0.422, "mean_absolute_difference_as_percent_of_the_mean_size": 14.5, "mean_absolute_difference_in_changes_between_members_as_percent_of_their_mean_size": 27.1}, "LDA against r²SCAN+rVV10": {"on_each_member's_sign": {"agree": 3, "disagree": 0}, "on_each_pair's_order": {"agree": 3, "disagree": 0}, "mean_difference": -0.184, "mean_absolute_difference_as_percent_of_the_mean_size": 6.3, "mean_absolute_difference_in_changes_between_members_as_percent_of_their_mean_size": 21.7}, "one-shot HSE06 against r²SCAN+rVV10": {"on_each_member's_sign": {"agree": 3, "disagree": 0}, "on_each_pair's_order": {"agree": 3, "disagree": 0}, "mean_difference": -0.349, "mean_absolute_difference_as_percent_of_the_mean_size": 12.0, "mean_absolute_difference_in_changes_between_members_as_percent_of_their_mean_size": 17.1}}}, {"quantity": "the solution energy in the top layer, against free NH3 and H2O at 0 K, in eV for each atom of the first-named dopant", "methods_and_checks": ["Single points, in VASP unless another code is named, on r²SCAN+rVV10 structures that the learned potential PET-MAD searched, at 0 K with static nuclei. One-shot HSE06 is HSE06's energy and levels on r²SCAN+rVV10's orbitals, without self-consistency. Each member is in the lowest form that was found to keep its phase and its dopants' depth, and their sites in those needn't be alike. r²SCAN+rVV10's segregation energies, against 4 estimated from annealed surfaces (Y in ZrO2 and Al2O3, Ca in MgO and Mg in Al2O3): 143% off on average (our mark is 50%), and 3 are too large in size; 4 of 4 have the right sign. This missed our marks. Their trends across dopants, and the solution energies, are unchecked. A search with twice the effort, from another seed, found a lower form, by over 0.05 eV a cell, in 3 of 35 of the dopants' depths that keep their phase. The largest gain was 1.05 eV a cell, or 70% of their mean solution energy."], "members": [{"member": "TiO2", "r²SCAN+rVV10": 2.501, "r²SCAN": 2.473, "PBEsol": 2.237, "LDA": 2.377, "one-shot HSE06": 2.279}, {"member": "SnO2", "r²SCAN+rVV10": 1.82, "r²SCAN": 1.78, "PBEsol": 1.537, "LDA": 1.703, "one-shot HSE06": 1.573}, {"member": "GeO2", "r²SCAN+rVV10": 1.685, "r²SCAN": 1.634, "PBEsol": 1.431, "LDA": 1.629, "one-shot HSE06": 1.451}], "agreement": {"margin": 0.03, "all methods": {"on_each_member's_sign": {"agree": 3, "disagree": 0}, "on_each_pair's_order": {"agree": 3, "disagree": 0}}, "r²SCAN against r²SCAN+rVV10": {"on_each_member's_sign": {"agree": 3, "disagree": 0}, "on_each_pair's_order": {"agree": 3, "disagree": 0}, "mean_difference": -0.0397, "mean_absolute_difference_as_percent_of_the_mean_size": 2.0, "mean_absolute_difference_in_changes_between_members_as_percent_of_their_mean_size": 2.8}, "PBEsol against r²SCAN+rVV10": {"on_each_member's_sign": {"agree": 3, "disagree": 0}, "on_each_pair's_order": {"agree": 3, "disagree": 0}, "mean_difference": -0.267, "mean_absolute_difference_as_percent_of_the_mean_size": 13.3, "mean_absolute_difference_in_changes_between_members_as_percent_of_their_mean_size": 3.6}, "LDA against r²SCAN+rVV10": {"on_each_member's_sign": {"agree": 3, "disagree": 0}, "on_each_pair's_order": {"agree": 3, "disagree": 0}, "mean_difference": -0.099, "mean_absolute_difference_as_percent_of_the_mean_size": 4.9, "mean_absolute_difference_in_changes_between_members_as_percent_of_their_mean_size": 8.3}, "one-shot HSE06 against r²SCAN+rVV10": {"on_each_member's_sign": {"agree": 3, "disagree": 0}, "on_each_pair's_order": {"agree": 3, "disagree": 0}, "mean_difference": -0.234, "mean_absolute_difference_as_percent_of_the_mean_size": 11.7, "mean_absolute_difference_in_changes_between_members_as_percent_of_their_mean_size": 3.1}}}, {"quantity": "the change in the top's vacuum level over the bottom's, with the dopants in the top layer, in eV", "methods_and_checks": ["Single points, in VASP unless another code is named, on r²SCAN+rVV10 structures that the learned potential PET-MAD searched, at 0 K with static nuclei. One-shot HSE06 is HSE06's energy and levels on r²SCAN+rVV10's orbitals, without self-consistency. Each member is in the lowest form that was found to keep its phase and its dopants' depth, and their sites in those needn't be alike. It hasn't been checked against measurements. A search with twice the effort, from another seed, found a lower form, by over 0.05 eV a cell, in 3 of 35 of the dopants' depths that keep their phase. The largest gain was 1.05 eV a cell, or 70% of their mean solution energy. A doped film often has several nearly tied forms, and which is lowest can change the vacuum's step by 1 eV, or as much as its whole size."], "members": [{"member": "TiO2", "r²SCAN+rVV10": -0.8, "r²SCAN": -0.8, "PBEsol": -0.72, "LDA": -0.71}, {"member": "SnO2", "r²SCAN+rVV10": -0.5, "r²SCAN": -0.5, "PBEsol": -0.46, "LDA": -0.48}, {"member": "GeO2", "r²SCAN+rVV10": -0.32, "r²SCAN": -0.33, "PBEsol": -0.28, "LDA": -0.29}], "agreement": {"margin": 0.05, "all methods": {"on_each_member's_sign": {"agree": 3, "disagree": 0}, "on_each_pair's_order": {"agree": 3, "disagree": 0}}, "r²SCAN against r²SCAN+rVV10": {"on_each_member's_sign": {"agree": 3, "disagree": 0}, "on_each_pair's_order": {"agree": 3, "disagree": 0}, "mean_difference": -0.00333, "mean_absolute_difference_as_percent_of_the_mean_size": 0.6, "mean_absolute_difference_in_changes_between_members_as_percent_of_their_mean_size": 2.1}, "PBEsol against r²SCAN+rVV10": {"on_each_member's_sign": {"agree": 3, "disagree": 0}, "on_each_pair's_order": {"agree": 3, "disagree": 0}, "mean_difference": 0.0533, "mean_absolute_difference_as_percent_of_the_mean_size": 9.9, "mean_absolute_difference_in_changes_between_members_as_percent_of_their_mean_size": 8.3}, "LDA against r²SCAN+rVV10": {"on_each_member's_sign": {"agree": 3, "disagree": 0}, "on_each_pair's_order": {"agree": 3, "disagree": 0}, "mean_difference": 0.0467, "mean_absolute_difference_as_percent_of_the_mean_size": 8.6, "mean_absolute_difference_in_changes_between_members_as_percent_of_their_mean_size": 14.6}}}]}